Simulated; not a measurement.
{"formula": "InSb", "space_group": "P6_3mc", "property": "point defect", "of": {"defect": "C on Sb's site"}, "method": {"name": "r²SCAN+rVV10 supercell at one k-point, searched from several starting structures in PBEsol, corrected for its size, and set against HSE06's band edges", "program": "VASP 6.6.1, with our DFT code for the band edges and the permittivity, and pydefect 0.10.1 for the correction", "known_error": "Twenty-four acceptors' levels were 0.26 eV from measured ones on average, and mostly too deep; formation energies were 0.5 eV off for Schottky and Frenkel pairs, nearly all in halides, and a like calculation of neutral oxygen vacancies was 0.8 eV off."}, "notes": ["Charges from +1 to −1 were calculated, in a supercell of 48 atoms whose images lie 11.9 Å apart. There, at one mean-value k-point, away from Γ, VASP relaxed eight defect structures with PBEsol, and then, with r²SCAN+rVV10, the best at each charge that the defect held. A relaxation stops, often at its first step in the second functional, once it is predicted to gain under 4 meV more in the first or 8 meV in the second, and that gain is counted. One that runs out of steps may have up to 50 meV left. The size correction (after Kumagai and Oba) uses a static permittivity of 14.0 to 15.3 by axis, from our DFT code's perturbation theory with r²SCAN. That functional gives this crystal a direct gap of only 0.14 eV, so the permittivity is a rough one, from a coarse k-mesh that avoids the points of high symmetry.", "Only the nearest neighbours are listed, so longer bonds may be left out.", "The remaining notes are on the crystal's structure and ground state.", "A real form can lie above another if it is made at high pressure or temperature. DFT can also misrank two forms, as r²SCAN puts rutile above anatase, and hcp Co above bcc.", "With spin–orbit coupling a gap in r²SCAN+rVV10 is usually too narrow, so it needn't be nearer the real one than the gap without."], "caution": "Some of these results are doubtful; see the notes after them.", "values": {"host_band_gap_eV": 0.37, "stable_charges": [0, -1], "transition_levels": [{"charges": "0/-1", "above_valence_band_eV": 0.03, "below_conduction_band_eV": 0.34, "kind": "shallow acceptor"}], "formation_energy_with_fermi_level_at_valence_band_top_eV": {"0": 2.97, "-1": 3.0}, "formation_energy_with_fermi_level_in_mid_gap_eV": 2.82, "growth_for_these_energies": {"favours_the_defect": "most", "chemical_potentials_from_elements_at_0_K_eV": {"C": 0.0, "Sb": -0.39}, "in_equilibrium_with": ["elemental C", "elemental In"]}}, "structure": {"cell": {"a": 4.597, "c": 7.575}, "sites": [["In", "2b", "1/3", "2/3", 0], ["Sb", "2b", "1/3", "2/3", 0.3737]], "relaxed_in": "r²SCAN+rVV10", "starting_structure": "a calculated one from the Materials Project"}, "ground_state": {"method": "r²SCAN+rVV10", "program": "our DFT code", "energy_above_hull_meV_per_atom": 9, "magnetic_order": "none"}, "notes_on_the_results": {"notes": ["Aligned by the mean electrostatic potential, HSE06's valence-band top lies 0.12 eV below r²SCAN+rVV10's, and its conduction-band bottom 0.11 eV above r²SCAN+rVV10's, whose gap is 0.13 eV with the supercell's settings. Spin–orbit coupling is left out, and may narrow that gap by up to a few tenths of an eV. Unless it is said below, a deep level stays put while those edges move, so its depth changes by that edge's shift.", "The level (0/−1) is shallow: no deeper state of its hole was found by a search that began in PBEsol, and a hydrogen-like model with a calculated band mass of 0.44 free-electron masses binds it by roughly 0.029 eV.", "At a charge of −1, it has 4 In at 2.27 Å, where Sb had 4 In at 2.82 Å.", "With the Fermi level at the valence-band top, the formation energy is 4.94 eV at a charge of +1. By these runs that charge is never stable, and in a larger cell the defect may not keep it.", "The remaining notes are on the crystal's structure and ground state.", "The crystal lies 9 meV per atom above another structure of this formula, a measured one (COD 9008853) in space group F-43m.", "In r²SCAN+rVV10, a gap as narrow as this crystal's is often half the real one, or less."]}, "run_times": {"this_property": ["Our DFT code, r²SCAN single point, 2 runs (4 atoms): 12 s (75 k-points) and 14 s (320 k-points) on 4 vCPUs (Intel Xeon).", "Our DFT code, r²SCAN single point with band energies, 3 runs (4 atoms, 196 k-points): from 5 s (bands at 4 k-points) to 25 s (bands at 90 k-points) on 4 vCPUs, summing to 43 s.", "Our DFT code, HSE06 single point (4 atoms, 144 k-points): 15 s on 16 vCPUs (AMD EPYC).", "Our DFT code, HSE06 single point with band energies, 2 runs (4 atoms, 144 k-points, bands at 3 k-points): 29 to 39 s each on 16 vCPUs.", "Our DFT code, r²SCAN DFPT permittivity and Born charges with their ground state (4 atoms, 75 k-points): 98 s on 4 vCPUs (AMD EPYC).", "Our DFT code, r²SCAN DFPT Γ-point phonons with their ground state (4 atoms, 75 k-points): 3.7 min on 4 vCPUs (AMD EPYC).", "pydefect, finite-size charge corrections, 7 runs: 2 to 3 s each on 4 vCPUs (AMD EPYC), summing to 18 s.", "Its runs, timed or not, include those on the perfect crystal, and any on an element, but not those behind its hull of competing phases."]}}